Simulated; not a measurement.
{"film": "amorphous In–Ga–Zn oxide (In:Ga:Zn = 5:1:3)", "defect": "one added H", "series": "Added H atoms in amorphous In–Ga–Zn oxide (In:Ga:Zn = 5:1:3), from site to site", "method": "Plane-wave PAW DFT in our DFT code, at the one k-point (¼, ¼, ¼) and at the film's own fixed lattice. r²SCAN found the structures, with the middle of a smooth cutoff at 330 eV in the searches and then at 540 eV. HSE06, DD-PBE0 and HISS are single points at those structures, at 510 eV. DD-PBE0 has 1/ε∞ = 0.255 of exact exchange, by the film's calculated ε∞, and HISS is a double range-separated hybrid. An even number of electrons was relaxed without spin, and then tested for a lower magnetic state in r²SCAN, but in the hybrids only at saddles with a narrow gap. \"HSE06, relaxed\" is no single point, but has each structure converged again in HSE06. At each charge DFT relaxed starting structures about the site, and for a full shell that stayed there a learned potential proposed more. The lowest form at the site was taken, which needn't be the lowest in the cell. Where hops were searched, it then settled, step by step, into any lower minimum that it reaches with its electrons kept, either over less than 0.2 eV or, if that minimum is no hop away, by a way no higher than its lowest hop. Values are for the settled form unless they say otherwise. H was searched throughout one sphere, of radius 3.5 Å about an O, so its forms lie at different places. At +1 it's a hydroxyl. At −1 it was searched as H⁻ on metal, and separately as a hydroxyl beside two electrons that metals trap within 4.2 Å of the H, and a level takes the lower of those in each method unless it says otherwise. That second search mostly began by drawing two metals together as the O between them made way. It had no learned potential, hops or settling, so how fast its form arises is unknown, and charge 0 wasn't started from it. A hop moves an O or H by over 1.5 Å to another site, or changes what an H is bonded to. It keeps any trapped electrons at every minimum and saddle on its way, and in r²SCAN has a barrier back of at least 0.15 eV. Its barrier is r²SCAN's highest saddle over the start, with no zero-point energy or correction for images. Where it has several, those within 0.1 eV of that one were tested too, and some lower ones, as where its prefactor is large. Its rate adds the waiting time over any of them that lengthens the wait by a quarter or more in some method. An untested one may still be the slowest. A rate is along that one way, and counts no time in any minimum but the start. A hop's end may fall further. A single hop may be undone, so these aren't the activation energies of diffusion. Climbing-image nudged elastic bands (NEBs) ran towards the likeliest neighbouring minima. A saddle was sought at each hump, and any that converged was relaxed down both sides, until saddles, or NEBs with no hump, joined the two ends, or a few rounds had run. The lowest hops found are given, with each sort of end in turn. Rates are from harmonic transition-state theory with quantum modes and no thermal expansion, times Skodje and Truhlar's tunnelling factor for a parabolic barrier. A prefactor is one saddle's rate divided by exp(−barrier/kT), so it includes the zero-point energy, which the barrier leaves out. Every method's rate has r²SCAN's prefactor, in which any other mode within 15 cm⁻¹ of zero counts as 15. The modes are the whole cell's, at the lower cutoff. Structures and charges are r²SCAN's. In, Ga and Zn count as bonded to O within 2.65, 2.35 and 2.5 Å, and to H within 2.45, 2.2 and 2.25. A bond to O is broken or made if it passes that by 0.15 Å on both sides. Coordinates are in Å from the O, the vacant site, the H or the middle of two H.", "film's_making": "The film is modelled by 6 cubic, periodic and stoichiometric cells of 168 atoms, with no surface and no hydrogen of their own. A learned potential cooled each from a melt, at 10 K/ps from 1,900 to 700 K, at no pressure. 2 more of this film's cells were dropped for beginning to crystallise. r²SCAN relaxed the cells to zero pressure, though a cube keeps a shear stress of about 1 GPa, and aged them: it put a vacancy (neutral, and +2) or a proton at each O, or a hydride beside each metal atom, relaxed, undid that and relaxed again, and kept any form that was over 0.04 eV lower with no O–O or metal–metal bond. A wider search can still find lower ones. A sputtered or ALD film isn't made so, and its structure may differ.", "known_errors": "At 34 sites r²SCAN's search was repeated with twice the effort and another seed. Of their 50 lowest barriers, 37 stayed within 0.05 eV. The rest moved by a median of 24%, and three several-fold, mostly as the defect began in another form. At the full cutoff and with opposite finite differences, 12 hops' r²SCAN prefactors moved by 0.08 of a decade (root mean square; 20%), but the harmonic approximation itself wasn't tested. Converged again in cells eight times as large, in r²SCAN at the lower cutoff, 61 barriers moved by 0.10 eV (root mean square; 12% of their mean), and most where the defect rearranges the film widely. Nine more had saddles whose filled level lay over r²SCAN's conduction edge or within 0.3 eV of it, and at least four of those ionised. Even with their electrons kept at the defect, the nine fell by 25% on average (17% in HSE06 at those structures), and two by over 75%. At the same structures, 31 r²SCAN barriers differed in VASP by 0.05 eV (root mean square; 6%). Against the RPA at the same structures, 36 barriers of defects with H were on average 12% lower in r²SCAN, and 7 to 8% in HSE06 and DD-PBE0, while HISS's scattered by 12%. For 24 of bare vacancies, the root mean square difference was 5% in HSE06 and DD-PBE0, 10% in r²SCAN and 14% in HISS. ", "lab_check": "We found no measurement of single hops in a film, or of H⁻'s, so only H⁺'s long-range diffusion was tested. For H⁺ in crystalline In₂O₃, HSE06's diffusivity at 450 °C was 6 times the measured one, within our bar of 30 times, but its activation energy was 44% (0.21 eV) too high, which misses our bar of 25%. In amorphous InGaZnO₄, HSE06's diffusivity (a geometric mean of eight cells) was off from four measured ones by a factor of 12 (from the logarithms' root mean square), within the bar of 30, being about 12 times too low at 100 °C and 19 times too high at 400. Its activation energy was 54% (0.44 eV) over the slope through those four, which misses the bar of 25%, and the other methods' were 46 to 68% over. The search was widened after the first comparison, in which HSE06 had a factor of 14 and 61%. The four are from one study, by way of a later paper's figure, of films rich in H whose ratio we took to be 1:1:1, and don't lie on one line: deuterium's slope up to 200 °C is 0.89 eV, and H's from 300 °C is 1.29. In crystalline ZnO, where we set no bar as measured slopes disagree, HSE06's diffusivity at 300 °C was about 85 times two measured ones, which traps may lower. Models of films' anneals and transistors' drift that were built on like calculations have missed their tests against measurements.", "cell": {"atoms": "In40 Ga8 Zn24 O96", "side_Å": 12.97, "film's_density_g/cm³": 6.31}, "site": "cell 5, site 82, an O that was chosen at random, apart from its cell's others", "charges": [{"charge": "+1", "start": {"hydrogen_is": "a hydroxyl", "hydrogen": [{"nearest_O_Å": 0.992, "next_O_Å": 1.78, "between_those_O_Å": 2.73, "nearest_O's_metals": "In at 2.21 Å (6 O), In at 2.24 Å (5 O), In at 2.37 Å (6 O)", "Bader_charge_e": 0.61}]}, "search": "17 relaxations at neighbouring places, 38 NEBs and 50 saddles", "hops": [{"hop": "the proton moves to another O", "saddles_on_the_way": 2, "at_the_highest": "a rearrangement on the way", "H_moves_Å": [0.8], "film's_change": {"furthest_move": "In by 1.79 Å", "move_over_0.5_Å": "2 In, 1 O and 1 Zn", "bonds_broken": "4 In–O and 2 Zn–O", "bonds_made": "2 In–O and 1 Zn–O"}, "saddle": {"its_unstable_mode_moves_most": "In", "hydrogen": [{"nearest_O_Å": 0.995, "next_O_Å": 1.8, "between_those_O_Å": 2.76, "nearest_O's_metals": "Ga at 1.87 Å (4 O), Zn at 2.00 Å (5 O)", "Bader_charge_e": 0.62}], "moving_O's_metals": "Zn at 2.00 Å (5 O), In at 2.09 Å (5 O), In at 2.19 Å (6 O), In at 2.28 Å (5 O)", "atoms_within_3.5_Å_of_the_moving_O_xyz": "O 0.00 0.00 0.00; Zn -0.40 1.82 0.75; In 0.97 0.32 -1.82; In 1.11 -0.88 1.67; In -1.14 -1.93 -0.44; O -0.21 -1.52 -2.23; O -2.40 1.06 0.97; O 0.17 0.83 2.68; O 2.29 -1.67 0.07; O -0.21 -2.61 1.29; O 1.45 2.66 0.80; O -0.17 1.76 -2.77; O 2.83 1.27 -1.47", "imaginary_wavenumber_cm⁻¹": 28}, "end": {"hydrogen_is": "a hydroxyl", "hydrogen": [{"nearest_O_Å": 0.987, "next_O_Å": 1.88, "between_those_O_Å": 2.82, "nearest_O's_metals": "Ga at 1.85 Å (4 O), Zn at 1.97 Å (4 O)", "Bader_charge_e": 0.61}]}, "end_over_the_start_eV": {"r²SCAN": 0.11, "HSE06": 0.1, "DD-PBE0": 0.11, "HISS": 0.17, "HSE06, relaxed": 0.13}, "barrier_eV": {"r²SCAN": 0.3, "HSE06": 0.33, "DD-PBE0": 0.33, "HISS": 0.42}, "barrier's_range_across_methods": {"eV": 0.12, "percent_of_their_mean": 34}, "zero-point_change_eV": -0.03, "rates": {"100 °C": {"prefactor_THz": 7.2, "log10_of_the_rate_per_second": {"r²SCAN": 8.7, "HSE06": 8.5, "DD-PBE0": 8.4, "HISS": 7.2}, "range_in_decades": 1.6, "H's_rate_over_D's": 1.0}, "250 °C": {"prefactor_THz": 6.6, "log10_of_the_rate_per_second": {"r²SCAN": 9.9, "HSE06": 9.7, "DD-PBE0": 9.6, "HISS": 8.8}, "range_in_decades": 1.1, "H's_rate_over_D's": 1.0}, "400 °C": {"prefactor_THz": 6.3, "log10_of_the_rate_per_second": {"r²SCAN": 10.5, "HSE06": 10.4, "DD-PBE0": 10.3, "HISS": 9.6}, "range_in_decades": 0.9, "H's_rate_over_D's": 1.0}}, "notes": ["At the saddle, a run in relaxed HSE06 failed."]}, {"hop": "the proton moves to another O", "saddles_on_the_way": 2, "H_moves_Å": [4.9], "film's_change": {"furthest_move": "O by 0.76 Å", "move_over_0.5_Å": "3 O and 1 Zn", "bonds_broken": "1 In–O and 1 Zn–O", "bonds_made": "1 In–O and 1 Zn–O"}, "saddle": {"its_unstable_mode_moves_most": "H", "hydrogen": [{"nearest_O_Å": 1.159, "next_O_Å": 1.24, "between_those_O_Å": 2.39, "nearest_O's_metals": "Zn at 1.97 Å (5 O), In at 2.08 Å (5 O), In at 2.33 Å (6 O)", "Bader_charge_e": 0.57}], "atoms_within_3.5_Å_of_the_moving_H_xyz": "H 0.00 0.00 0.00; O -0.84 0.78 0.13; O 0.95 -0.79 0.09; In -0.03 -0.33 2.00; In -0.24 1.04 -1.85; In 2.45 0.73 0.27; O -1.46 -0.90 -1.93; In 0.52 -2.12 -1.66; O -1.33 -1.98 1.42; O 1.66 1.98 -1.36; O 1.17 -0.33 -2.71; Zn -1.46 2.48 0.93; O 1.81 0.80 2.29; In -2.47 -2.04 -0.42; O -0.98 1.41 2.87; O 0.36 3.32 1.04", "imaginary_wavenumber_cm⁻¹": 564}, "end": {"hydrogen_is": "a hydroxyl", "hydrogen": [{"nearest_O_Å": 0.999, "next_O_Å": 1.63, "between_those_O_Å": 2.56, "nearest_O's_metals": "In at 2.11 Å (6 O), Zn at 2.14 Å (5 O), In at 2.28 Å (6 O)", "Bader_charge_e": 0.63}]}, "end_over_the_start_eV": {"r²SCAN": -0.56, "HSE06": -0.53, "DD-PBE0": -0.54, "HISS": -0.55, "HSE06, relaxed": -0.53}, "barrier_eV": {"r²SCAN": 1.12, "HSE06": 1.14, "DD-PBE0": 1.15, "HISS": 1.22, "HSE06, relaxed": 1.13}, "barrier's_range_across_methods": {"eV": 0.09, "percent_of_their_mean": 8}, "zero-point_change_eV": -0.11, "other_saddles_that_slow_it": [{"over_r²SCAN's_highest_eV": {"r²SCAN": -0.03, "HSE06": -0.06, "DD-PBE0": -0.07, "HISS": -0.12}, "imaginary_wavenumber_cm⁻¹": 115, "zero-point_change_eV": -0.01, "prefactor_THz": {"100 °C": 8.6, "250 °C": 9.6, "400 °C": 10.0}}], "rates": {"100 °C": {"prefactor_THz": 170.0, "log10_of_the_rate_per_second": {"r²SCAN": -1.9, "HSE06": -1.7, "DD-PBE0": -1.8, "HISS": -2.3, "HSE06, relaxed": -1.6}, "range_in_decades": 0.7, "H's_rate_over_D's": 1.3}, "250 °C": {"prefactor_THz": 69.0, "log10_of_the_rate_per_second": {"r²SCAN": 2.4, "HSE06": 2.4, "DD-PBE0": 2.4, "HISS": 2.0, "HSE06, relaxed": 2.5}, "range_in_decades": 0.5, "H's_rate_over_D's": 1.3}, "400 °C": {"prefactor_THz": 43.0, "log10_of_the_rate_per_second": {"r²SCAN": 4.7, "HSE06": 4.7, "DD-PBE0": 4.7, "HISS": 4.3, "HSE06, relaxed": 4.8}, "range_in_decades": 0.4, "H's_rate_over_D's": 1.3}}, "notes": ["Its rates, and H's over D's (in r²SCAN), count the other saddle given too, while the barrier and the prefactor beside them are those of r²SCAN's highest alone. A height over it is from single points at both saddles, as the search left them, with spin tested only at a narrow gap. Relaxed HSE06 takes HSE06's."]}, {"hop": "the proton moves to another O", "saddles_on_the_way": 1, "H_moves_Å": [3.43], "film's_change": {"furthest_move": "O by 0.53 Å", "move_over_0.5_Å": "1 O", "bonds_broken": "2 In–O"}, "saddle": {"its_unstable_mode_moves_most": "H", "hydrogen": [{"nearest_O_Å": 0.962, "next_O_Å": 2.25, "between_those_O_Å": 2.96, "nearest_O's_metals": "In at 2.11 Å (5 O), In at 2.12 Å (6 O), Zn at 2.41 Å (5 O)", "Bader_charge_e": 0.59}], "atoms_within_3.5_Å_of_the_moving_H_xyz": "H 0.00 0.00 0.00; O -0.03 0.72 -0.64; O 1.67 -1.42 0.49; Ga 1.00 -0.48 2.00; O -0.75 -0.17 2.18; O -1.06 -1.80 -1.48; In -1.92 1.65 -0.64; Zn 0.58 -2.64 -0.76; Zn -0.53 -0.33 -2.75; In 1.40 2.14 -1.26; Ga 3.10 -0.64 -0.47; O -3.24 0.18 0.10; O -1.35 2.92 1.02; O 2.35 0.72 2.31; O 0.98 0.94 -3.10; O 3.23 1.23 -0.46", "imaginary_wavenumber_cm⁻¹": 294}, "end": {"hydrogen_is": "a hydroxyl", "hydrogen": [{"nearest_O_Å": 0.987, "next_O_Å": 1.69, "between_those_O_Å": 2.65, "nearest_O's_metals": "Zn at 2.07 Å (4 O), Zn at 2.11 Å (4 O), In at 2.35 Å (6 O)", "Bader_charge_e": 0.6}]}, "end_over_the_start_eV": {"r²SCAN": 0.3, "HSE06": 0.23, "DD-PBE0": 0.23, "HISS": 0.17, "HSE06, relaxed": 0.26}, "barrier_eV": {"r²SCAN": 1.15, "HSE06": 1.1, "DD-PBE0": 1.1, "HISS": 1.03, "HSE06, relaxed": 1.12}, "barrier's_range_across_methods": {"eV": 0.11, "percent_of_their_mean": 10}, "zero-point_change_eV": 0.0, "rates": {"100 °C": {"prefactor_THz": 12.0, "log10_of_the_rate_per_second": {"r²SCAN": -2.4, "HSE06": -1.8, "DD-PBE0": -1.8, "HISS": -0.9, "HSE06, relaxed": -2.1}, "range_in_decades": 1.5, "H's_rate_over_D's": 1.3}, "250 °C": {"prefactor_THz": 14.0, "log10_of_the_rate_per_second": {"r²SCAN": 2.1, "HSE06": 2.5, "DD-PBE0": 2.5, "HISS": 3.2, "HSE06, relaxed": 2.3}, "range_in_decades": 1.1, "H's_rate_over_D's": 1.2}, "400 °C": {"prefactor_THz": 15.0, "log10_of_the_rate_per_second": {"r²SCAN": 4.6, "HSE06": 4.9, "DD-PBE0": 4.9, "HISS": 5.4, "HSE06, relaxed": 4.8}, "range_in_decades": 0.9, "H's_rate_over_D's": 1.2}}}]}, {"charge": "−1", "start": {"hydrogen_is": "H on metal", "hydrogen": [{"nearest_O_Å": 2.273, "its_metals": "Zn at 1.68 Å (4 O), In at 1.94 Å (5 O)", "Bader_charge_e": -0.42}]}, "search": "22 relaxations at neighbouring places, 13 NEBs and 20 saddles", "ionising": "It can give electrons to the conduction band, as it becomes a hydroxyl. In r²SCAN the lowest such way found has its top 0.50 eV over the start. That is only an upper bound, and has no rate, since the band lies well over its true edge at this k-point.", "hops": [{"hop": "H moves among the metals", "saddles_on_the_way": 1, "H_moves_Å": [2.87], "film's_change": {"furthest_move": "O by 0.74 Å", "move_over_0.5_Å": "1 O", "bonds_broken": "1 Zn–O"}, "saddle": {"its_unstable_mode_moves_most": "H", "hydrogen": [{"nearest_O_Å": 2.575, "its_metals": "Zn at 1.61 Å (4 O)", "Bader_charge_e": -0.4}], "atoms_within_3.5_Å_of_the_moving_H_xyz": "H 0.00 0.00 0.00; Zn 0.36 1.18 1.03; O -0.37 -0.22 2.54; O 1.02 2.25 -0.75; O -0.73 -1.93 -1.57; O 1.37 0.14 -2.43; In -0.24 1.57 -2.41; O -1.18 2.52 0.95; O 2.36 -1.73 0.74; Zn -2.51 1.69 -0.16; In 1.06 -1.69 2.29; In -2.20 -1.10 1.81; O -0.88 -2.64 1.27; Ga 0.93 -1.67 -2.41; In 2.72 1.12 -0.97; O -2.19 0.65 -2.12; O -3.32 0.13 0.58; Ga -2.33 -1.23 -2.14", "imaginary_wavenumber_cm⁻¹": 184}, "end": {"hydrogen_is": "H on metal", "hydrogen": [{"nearest_O_Å": 2.481, "its_metals": "Zn at 1.70 Å (3 O), In at 1.89 Å (5 O)", "Bader_charge_e": -0.44}]}, "end_over_the_start_eV": {"r²SCAN": -0.19, "HSE06": -0.17, "DD-PBE0": -0.18, "HISS": -0.19, "HSE06, relaxed": -0.21}, "barrier_eV": {"r²SCAN": 0.38, "HSE06": 0.44, "DD-PBE0": 0.44, "HISS": 0.5, "HSE06, relaxed": 0.41}, "barrier's_range_across_methods": {"eV": 0.12, "percent_of_their_mean": 28}, "zero-point_change_eV": -0.05, "rates": {"100 °C": {"prefactor_THz": 27.0, "log10_of_the_rate_per_second": {"HSE06": 7.5, "DD-PBE0": 7.5, "HISS": 6.7, "HSE06, relaxed": 7.9}, "range_in_decades": 1.2, "H's_rate_over_D's": 1.4}, "250 °C": {"prefactor_THz": 22.0, "log10_of_the_rate_per_second": {"HSE06": 9.1, "DD-PBE0": 9.1, "HISS": 8.6, "HSE06, relaxed": 9.4}, "range_in_decades": 0.8, "H's_rate_over_D's": 1.3}, "400 °C": {"prefactor_THz": 21.0, "log10_of_the_rate_per_second": {"HSE06": 10.0, "DD-PBE0": 10.0, "HISS": 9.6, "HSE06, relaxed": 10.2}, "range_in_decades": 0.6, "H's_rate_over_D's": 1.3}}, "notes": ["At the saddle, in r²SCAN, the highest filled level lies over the conduction edge or within 0.3 eV of it, so in a larger cell the band may take its electrons."]}]}], "note_on_the_runs": "A run of rough relaxations has up to four, with the time of all and the steps of the longest.", "run_times": ["rough r²SCAN relaxations of a search, in our DFT code, 11 runs (169 atoms): 131 to 549 s each on 8 vCPUs (AMD EPYC).", "rough r²SCAN bands, with their saddles and descents, in our DFT code, 51 runs (169 atoms): 399 to 3,108 s each on 8 vCPUs (AMD EPYC, Intel Xeon).", "r²SCAN saddle search and single point, in our DFT code, 5 runs (169 atoms): 315 to 451 s each on 8 vCPUs (AMD EPYC).", "single points in HSE06, DD-PBE0, HISS, with the search for lower states, in our DFT code, 8 runs (169 atoms): 38 to 100 s each on one H200.", "r²SCAN relaxation and single point, in our DFT code, 4 runs (169 atoms): 248 to 295 s each on 8 vCPUs (AMD EPYC).", "HSE06 relaxation and single point, in our DFT code, 4 runs (169 atoms): 22 to 29 s each on one H200.", "the whole cell's rough r²SCAN force constants, by finite differences, in our DFT code, 6 runs (169 atoms): 179 to 242 s each on one H200.", "HSE06 saddle search and single point, in our DFT code, 3 runs (169 atoms): 30 to 75 s each on one H200.", "the whole cell's rough r²SCAN force constants, by finite differences, in our DFT code, 2 runs (169 atoms): 192 to 207 s each on one H100.", "single points in r²SCAN, HSE06, DD-PBE0, HISS, with the search for lower states, in our DFT code, 4 runs (169 atoms): 51 to 65 s each on one H100."]}